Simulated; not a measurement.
{"formula": "PbZrO4", "space_group": "I4_1/a", "property": "point defect", "of": {"defect": "O vacancy"}, "method": {"name": "HSE06 supercell at one k-point, with the atoms held where r²SCAN left them after a search in PBEsol, and corrected for its size", "program": "VASP 6.6.1, with our DFT code for the band gap and the permittivities, and pydefect 0.10.1 for the correction", "known_error": "Seven anion vacancies' levels were 0.5 eV from measured ones on average."}, "notes": ["In such a compound of Pb, HSE06's gap may be too wide as well as too narrow, and the levels' depths err with it.", "The remaining notes are on the crystal's structure and ground state.", "The gap in r²SCAN is typically 20 to 30% too narrow, by our tests."], "caution": "Some of these results are doubtful; see the notes after them.", "structure": {"origin_choice": 2, "cell": {"a": 5.209, "c": 10.763}, "sites": [["Pb", "4a", 0, 0.25, 0.125], ["Zr", "4b", 0, 0.25, 0.625], ["O", "16f", 0.2166, 0.0267, 0.7816]], "relaxed_in": "r²SCAN", "starting_structure": "a calculated one from the Open Quantum Materials Database"}, "values": {"host_band_gap_eV": 2.97, "stable_charges": [2, 0], "further_charges_may_be_stable": true, "transition_levels": [{"charges": "+2/0", "above_valence_band_eV": 2.05, "below_conduction_band_eV": 0.92}]}, "ground_state": {"method": "r²SCAN", "program": "our DFT code", "energy_above_hull_meV_per_atom": 47, "magnetic_order": "none"}, "notes_on_the_results": {"notes": ["Charges from +2 to 0 were calculated, in a supercell of 60 atoms whose images lie 9.8 Å apart. There, at one mean-value k-point, away from Γ, VASP relaxed six defect structures with PBEsol, and then, with r²SCAN, the best at each charge that the defect held. A relaxation stops, often at its first step in the second functional, once it is predicted to gain under 4 meV more in the first or 8 meV in the second, and that gain is counted. One that runs out of steps may have up to 50 meV left. The size correction (after Kumagai and Oba) uses a static permittivity taken as 172 to 197 by axis. In our DFT code's perturbation theory with r²SCAN a polar vibration is too near zero in frequency to fix the permittivity, and that vibration is taken as real and very soft.", "VASP then ran HSE06 on three of the defect's structures and on the perfect cell, with the atoms held. Those are the states that were stable in r²SCAN or might become so, and the hybrid hasn't tested any other charge. The valence-band top is the perfect cell's highest level, moved by r²SCAN's step from its k-point to the true top, and the gap of 3.0 eV is HSE06's by our DFT code. These values leave out spin–orbit coupling, which widens the ground state's gap by 0.02 eV.", "As the Fermi level rises through the gap, the defect's charge goes from +2 to 0. (+2/0) lies 2.05 eV above the valence-band top and 0.92 eV below the conduction-band bottom. It takes more than one electron at once (negative U), and there the charge +1 lies 0.34 eV higher. No negative state was found to be stable in the gap.", "Counting from the valence-band top, the study from r²SCAN's energies, in the same gap, has (+2/0) at 2.10 eV.", "At a charge of +2, its nearest Pb (at first 2.09 Å away) moves about 0.15 Å outwards, its 2 nearest Zr (at first 2.13 to 2.34 Å away) move about 0.2 Å outwards, and its nearest O (at first 2.45 Å away) moves about 0.4 Å inwards. At a charge of 0, its nearest Pb (at first 2.09 Å away) moves about 0.35 Å inwards, its 2 nearest Zr (at first 2.13 to 2.34 Å away) move about 0.25 Å outwards, and its nearest O (at first 2.45 Å away) moves about 0.45 Å inwards.", "No run was made at a negative charge, since the search stops where PBEsol shows no level of the defect's own for more electrons, so such a state isn't ruled out."]}, "run_times": {"this_property": ["Our DFT code, r²SCAN single point (12 atoms, 75 k-points): 10 s on 4 vCPUs (Intel Xeon 6975P-C).", "Our DFT code, HSE06 single point (12 atoms, 75 k-points): 20 s on 16 vCPUs (AMD EPYC).", "Our DFT code, r²SCAN single point with band energies (12 atoms, 128 k-points, bands at 4 k-points): 8 s on 4 vCPUs (AMD EPYC).", "Our DFT code, r²SCAN DFPT Γ-point phonons, permittivity and Born charges with their ground state (12 atoms, 5×5×5 k-mesh, further k-points of its own for the field's response): 4 s on one H100 GPU.", "Our DFT code, r²SCAN DFPT Γ-point phonons with their ground state (12 atoms, 432 k-points): 5 s on one H100 GPU.", "pydefect, finite-size charge corrections, 8 runs: 2 to 3 s each on 4 vCPUs (AMD EPYC), summing to 21 s.", "Its runs, timed or not, include those on the perfect crystal, and the semilocal search for the defect's structures."]}}